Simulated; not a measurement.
{"material": "amorphous Ge₂₁P₉Se₇₀", "nominal_atomic_percent": {"Ge": 21.0, "P": 9.0, "Se": 70.0}, "how_its_cells_were_made": "A learned potential (a NEP) cooled 6 melts of about 100 atoms (starting temperature 1200 K) at 0.7 K/ps, under 0.3 GPa, and another, PET-MAD, annealed them. VASP, in r²SCAN+rVV10 without spin, then relaxed each glass's atoms and volume at 0 K. The melts were cooled under a load, which was chosen to bring six trial glasses near their measured densities. So fast a quench leaves more disorder than a real glass has, and the composition may really crystallise or unmix.", "cell": "Number 1 of 6. One cell's values scatter about the glass's.", "atoms_in_the_cell": {"Ge": 21, "P": 8, "Se": 69}, "structure": {"method": "A learned potential's quench, last relaxed in r²SCAN+rVV10 by our DFT code.", "cubic_cell_side_angstrom": 14.314, "positions_angstrom": {"Ge": [[0.24, 6.46, 11.39], [11.92, 6.56, 5.35], [8.01, 11.98, 8.56], [2.83, 4.53, 9.82], [13.09, 11.32, 3.82], [9.89, 5.99, 12.4], [4.18, 7.15, 8.73], [3.23, 1.96, 7.5], [0.22, 12.5, 0.98], [0.71, 6.43, 3.42], [14.2, 4.76, 0.25], [8.33, 11.32, 1.49], [0.01, 0.67, 8.64], [6.05, 8.42, 1.2], [0.6, 14.2, 11.63], [2.08, 10.09, 3.04], [6.58, 5.92, 13.73], [6.06, 9.53, 8.22], [9.73, 4.26, 6.78], [3.04, 4.03, 2.08], [6.67, 2.77, 6.45]], "P": [[10.42, 9.25, 3.42], [11.12, 13.69, 8.78], [11.12, 3.21, 13.07], [9.61, 14.29, 2.72], [3.73, 13.86, 13.5], [6.41, 12.72, 11.54], [3.92, 1.13, 3.63], [13.96, 9.18, 9.21]], "Se": [[13.36, 6.66, 13.45], [9.9, 12.52, 7.24], [7.95, 9.86, 9.64], [6.01, 3.68, 0.02], [2.46, 11.71, 1.28], [10.63, 8.23, 11.99], [2.6, 1.68, 1.86], [5.39, 4.28, 2.2], [4.47, 3.53, 6.16], [11.81, 4.23, 5.66], [0.86, 10.95, 4.87], [7.66, 5.78, 11.62], [0.18, 9.76, 11.38], [8.83, 9.44, 12.84], [2.47, 5.03, 4.16], [14.18, 7.27, 5.47], [11.81, 12.08, 10.27], [2.2, 1.17, 12.81], [8.1, 11.45, 3.86], [1.42, 8.12, 1.87], [7.73, 13.83, 10.02], [7.86, 6.86, 1.18], [10.59, 7.73, 6.98], [2.35, 5.87, 7.91], [9.84, 6.01, 8.39], [7.91, 4.41, 5.25], [5.05, 7.98, 3.34], [10.16, 4.76, 0.14], [14.21, 0.03, 2.51], [10.21, 1.36, 12.78], [3.9, 2.39, 9.72], [13.49, 4.85, 2.49], [13.15, 7.04, 9.55], [13.24, 1.29, 10.65], [6.31, 11.53, 6.94], [4.26, 10.04, 4.04], [12.3, 13.57, 3.65], [6.25, 10.69, 0.51], [7.31, 2.9, 8.73], [3.42, 12.01, 12.18], [9.55, 2.37, 8.19], [1.91, 8.16, 11.46], [7.16, 0.89, 3.39], [9.85, 9.66, 0.75], [6.09, 7.33, 7.33], [11.0, 7.07, 3.19], [8.94, 13.45, 0.66], [3.64, 14.04, 6.79], [11.8, 10.05, 9.09], [12.71, 14.09, 7.15], [2.25, 4.92, 0.05], [5.76, 0.3, 12.78], [10.28, 1.96, 2.47], [3.89, 9.45, 9.2], [13.16, 2.68, 13.94], [5.3, 13.83, 2.8], [4.42, 5.96, 10.8], [1.4, 13.3, 9.56], [4.78, 7.48, 13.74], [13.67, 12.76, 13.08], [11.24, 4.44, 11.16], [0.89, 4.2, 11.1], [4.58, 12.65, 10.22], [2.38, 14.22, 4.8], [8.29, 9.13, 4.2], [13.07, 10.73, 1.53], [7.41, 0.61, 5.7], [0.92, 2.46, 7.3], [11.55, 10.14, 5.19]]}}, "density": {"method": "The volume that VASP's r²SCAN+rVV10 gave after the learned potential's quench.", "known_error": "It was about 4% under the measured density in 32 chalcogenide glasses and films.", "g_per_cm3": 4.09}, "thermal_conductivity": {"method": "Calculated by the harmonic theory of Allen and Feldman, in r²SCAN+rVV10 without spin, by our plane-wave PAW DFT code. That relaxed the cell's atoms again at its volume, to 0.003 eV/Å, and found its force constants by perturbation theory, at 300 eV and Γ. They were interpolated to 4×4×4 wavevectors, with the long-ranged forces of the Born charges. A mode's diffusivity sums its couplings to the others by the heat flux, and we gave that sum's delta function a Gaussian's standard deviation of 0.42 meV, which is four spacings of the lower half of the modes. The modes have Bose–Einstein statistics, and the structure is frozen at every temperature. Anharmonicity, the long free paths of sound waves, any electrons' heat and a film's interfaces are left out.", "known_error": "It usually reads low, and it failed its check on changes. For about 35 chalcogenide glasses and films at room temperature, it gave a median of about 0.75 of the measured value, and 0.6 to 1.15 for eight in ten. Most bulk selenides read about 0.7, as did Ge₂Sb₂Te₅, the best-measured film, while one laboratory's films and two Te-rich glasses mostly read high. It followed the changes among bulk Ge–Ga–Se glasses, but among like tellurides it did worse than assuming none. Other temperatures are unchecked, and many such glasses soften or crystallise below 600 K.", "at_300_k_w_per_m_k": 0.148, "along_x_y_and_z_at_300_k_w_per_m_k": [0.198, 0.139, 0.106], "by_temperature_w_per_m_k": {"100 K": 0.131, "150 K": 0.14, "200 K": 0.144, "250 K": 0.147, "300 K": 0.148, "400 K": 0.149, "500 K": 0.15, "600 K": 0.15}}, "dielectric_response": {"method": "Perturbation theory in r²SCAN+rVV10 by our DFT code, on one shifted k-point, with the ions' part from the harmonic modes at Γ. One soft mode can dominate that part in a cell.", "known_error": "These weren't checked against measurements, and defect levels in a quenched cell's gap can inflate them. In 99 chalcogenide cells the electronic constant was a median 6% above that of a method in VASP, and the static one 9%.", "electronic_dielectric_constant": 6.55, "static_dielectric_constant": 8.74, "mean_born_charges_e": {"Ge": 2.38, "P": 1.48, "Se": -0.9}}, "run_times": ["r²SCAN+rVV10 relaxation, perturbation theory with a field and Allen–Feldman sums in our DFT code (98 atoms): 1,057 s on 16 vCPUs (AMD EPYC)."]}